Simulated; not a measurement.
{"series": "Capture at the (0/-1) level of O on a group-IV site, in several hosts", "what_changes": "the host", "about": "These values are gathered from the members' own records, and the series may have further members that aren't given here. A pair of members is compared in the methods that have both. The methods disagree on it if two put it in opposite orders, each by more than any stated margin, and it's otherwise too close to tell if one is within that margin. Signs are counted likewise. A percentage is null where the mean size is within the margin. Agreement between methods doesn't show that they're right.", "quantities": [{"quantity": "the level above the valence band, in eV", "methods_and_checks": ["DFT, in supercells of 120 to 224 sites, with the screened hybrid HSE06, r²SCAN with 1/ε∞ of exact exchange (DD-r²SCAN), the middle-range hybrid HISS and plain r²SCAN. Each has its own band edges and its own curves, along the line between the two charges' minima. A small v is a vacancy. HSE06's levels passed their lab check, missing 55 measured ones, mostly in Si, Ge and GaN, by 0.13 eV on average (10% of the gap), while HISS's and r²SCAN's failed it. HSE06's differences within a host missed by 0.14 eV, nearly their own mean size, its only three in oxides were about 0.4 eV too shallow, and no gate oxide or silicon nitride was checked."], "members": [{"member": "O_Ge in germanium", "note": "Its own record has further notes. In O_Ge(-1), O has left its site.", "HSE06": 0.33, "DD-r²SCAN": 0.25, "HISS": 0.44, "r²SCAN": 0.15}, {"member": "O_Si in silicon", "note": "Its own record has further notes. In O_Si(0), O has left its site. In O_Si(-1), O has left its site.", "HSE06": 0.88, "DD-r²SCAN": 0.8, "HISS": 1.02, "r²SCAN": 0.62}, {"member": "O_C in diamond", "note": "Its own record has further notes.", "HSE06": 4.12, "DD-r²SCAN": 4.36, "HISS": 4.69, "r²SCAN": 3.56}], "agreement": {"margin": 0.03, "all methods": {"on_each_member's_sign": {"agree": 3, "disagree": 0}, "on_each_pair's_order": {"agree": 3, "disagree": 0}}, "DD-r²SCAN against HSE06": {"on_each_member's_sign": {"agree": 3, "disagree": 0}, "on_each_pair's_order": {"agree": 3, "disagree": 0}, "mean_difference": 0.0267, "mean_absolute_difference_as_percent_of_the_mean_size": 7.5, "mean_absolute_difference_in_changes_between_members_as_percent_of_their_mean_size": 8.4}, "HISS against HSE06": {"on_each_member's_sign": {"agree": 3, "disagree": 0}, "on_each_pair's_order": {"agree": 3, "disagree": 0}, "mean_difference": 0.273, "mean_absolute_difference_as_percent_of_the_mean_size": 15.4, "mean_absolute_difference_in_changes_between_members_as_percent_of_their_mean_size": 12.1}, "r²SCAN against HSE06": {"on_each_member's_sign": {"agree": 3, "disagree": 0}, "on_each_pair's_order": {"agree": 3, "disagree": 0}, "mean_difference": -0.333, "mean_absolute_difference_as_percent_of_the_mean_size": 18.8, "mean_absolute_difference_in_changes_between_members_as_percent_of_their_mean_size": 10.0}}}, {"quantity": "the mean of the two charges' relaxation energies, in eV", "methods_and_checks": ["DFT, in supercells of 120 to 224 sites, with the screened hybrid HSE06, r²SCAN with 1/ε∞ of exact exchange (DD-r²SCAN), the middle-range hybrid HISS and plain r²SCAN. Each has its own band edges and its own curves, along the line between the two charges' minima. A small v is a vacancy. These missed their lab check: 20 in HSE06, mostly in GaN, were too large by 0.17 eV on average (53% of their mean), as an offset and not a factor, though changes within a host were good to 28%."], "members": [{"member": "O_Ge in germanium", "note": "Its own record has further notes. In O_Ge(-1), O has left its site."}, {"member": "O_Si in silicon", "note": "Its own record has further notes. In O_Si(0), O has left its site. In O_Si(-1), O has left its site.", "DD-r²SCAN": 0.13, "HISS": 0.18}, {"member": "O_C in diamond", "note": "Its own record has further notes. In HSE06, DD-r²SCAN, HISS and r²SCAN O_C(-1) changes its electronic state on the way to the conduction band, probably as its remaining hole hops to the carrier's atom.", "DD-r²SCAN": 0.19, "HISS": 0.26, "r²SCAN": 0.1}]}, {"quantity": "the classical barrier to capturing an electron, in eV, where the level is in the gap and the curves give one under 2.5", "methods_and_checks": ["DFT, in supercells of 120 to 224 sites, with the screened hybrid HSE06, r²SCAN with 1/ε∞ of exact exchange (DD-r²SCAN), the middle-range hybrid HISS and plain r²SCAN. Each has its own band edges and its own curves, along the line between the two charges' minima. A small v is a vacancy. These missed their lab check: half of 16 in HSE06 were 0.12 to 2.3 eV where the measured activation energy is under 0.09, so a high one doesn't show that the real capture is slow."], "members": [{"member": "O_Ge in germanium", "note": "Its own record has further notes. In O_Ge(-1), O has left its site. HSE06's, DD-r²SCAN's and r²SCAN's rest on an extended curve."}, {"member": "O_Si in silicon", "note": "Its own record has further notes. In O_Si(0), O has left its site. In O_Si(-1), O has left its site. HSE06's and r²SCAN's rest on an extended curve.", "HSE06": 0.01, "DD-r²SCAN": 0.06, "HISS": 0.04, "r²SCAN": 0.0}, {"member": "O_C in diamond", "note": "Its own record has further notes. HSE06's is over 2.4. In HSE06 O_C(-1) changes its electronic state on the way to the conduction band, probably as its remaining hole hops to the carrier's atom."}]}, {"quantity": "the classical barrier to capturing a hole, in eV, where the level is in the gap and the curves give one under 2.5", "methods_and_checks": ["DFT, in supercells of 120 to 224 sites, with the screened hybrid HSE06, r²SCAN with 1/ε∞ of exact exchange (DD-r²SCAN), the middle-range hybrid HISS and plain r²SCAN. Each has its own band edges and its own curves, along the line between the two charges' minima. A small v is a vacancy. These missed their lab check: half of 16 in HSE06 were 0.12 to 2.3 eV where the measured activation energy is under 0.09, so a high one doesn't show that the real capture is slow."], "members": [{"member": "O_Ge in germanium", "note": "Its own record has further notes. In O_Ge(-1), O has left its site. HSE06's, DD-r²SCAN's, HISS's and r²SCAN's rest on an extended curve.", "r²SCAN": 0.04}, {"member": "O_Si in silicon", "note": "Its own record has further notes. In O_Si(0), O has left its site. In O_Si(-1), O has left its site. HSE06's is over 2.5. r²SCAN's rests on an extended curve."}, {"member": "O_C in diamond", "note": "Its own record has further notes. HSE06's is over 2.5."}]}]}